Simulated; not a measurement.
{"formula": "C10H6CaN4O4", "space_group": "I4_1/amd", "property": "dielectric response", "method": {"name": "r²SCAN perturbation theory for the field, and r²SCAN+rVV10 finite displacements for the vibrations, at 0 K", "program": "dft"}, "notes": ["Harmonic stretches of bonds to H lie several per cent above the real ones.", "Any group that turns in the real crystal, and would add to the static permittivity, is held here in one orientation.", "The indices and the reflectance, at normal incidence, hold well below the gap and above the vibrations, and the polarisability is by Clausius and Mossotti's relation. A single permittivity is a mean over directions, and the single index and the reflectance follow from the mean electronic permittivity. The principal indices are listed lowest first, and the birefringence is their spread.", "Tensors have x along a and y in the plane of a and b, and a Born tensor is that of the atom at its site's listed position, with a row for each direction of the field. An element's sites are numbered in the structure's order.", "The listed frequencies are harmonic, at Γ and transverse, with each degenerate set given once. Stability away from Γ wasn't calculated.", "The remaining notes are on the crystal's structure and ground state.", "The gap in r²SCAN+rVV10 is typically 20 to 30% too narrow, by our tests."], "caution": "Some of these results are doubtful; see the notes after them.", "structure": {"origin_choice": 2, "cell": {"a": 6.495, "c": 25.402}, "sites": [["Ca", "4a", 0, 0.75, 0.125], ["C", "8e", 0, 0.25, 0.1081], ["C", "8e", 0, 0.25, 0.168], ["C", "8e", 0, 0.25, 0.2727], ["C", "16h", 0, 0.0676, 0.2444], ["O", "16h", 0, 0.0782, 0.0857], ["N", "16h", 0, 0.0668, 0.1917], ["H", "8e", 0, 0.25, 0.3153], ["H", "16h", 0, 0.0802, 0.7358]], "relaxed_in": "r²SCAN+rVV10", "starting_structure": "a measured one from the Crystallography Open Database"}, "values": {"static_permittivity": 4.5, "electronic_permittivity": 2.7, "ionic_permittivity": 1.79, "refractive_index": 1.64, "principal_refractive_indices": [1.585, 1.585, 1.758], "birefringence": 0.173, "reflectance_below_the_gap": 0.059, "electronic_polarisability_Å3_per_formula_unit": 23.2, "static_permittivity_tensor": [[4.89, 0, 0], [0, 4.89, 0], [0, 0, 3.72]], "electronic_permittivity_tensor": [[2.51, 0, 0], [0, 2.51, 0], [0, 0, 3.09]], "born_charges_e": [{"site": "Ca", "mean": 2.64, "tensor": [[2.99, 0, 0], [0, 2.99, 0], [0, 0, 1.95]]}, {"site": "C1", "mean": 1.73, "tensor": [[0.2, 0, 0], [0, 2.76, 0], [0, 0, 2.23]]}, {"site": "C2", "mean": 0.41, "tensor": [[0.27, 0, 0], [0, 0.53, 0], [0, 0, 0.44]]}, {"site": "C3", "mean": -0.26, "tensor": [[-0.1, 0, 0], [0, -0.68, 0], [0, 0, 0]]}, {"site": "C4", "mean": 0.36, "tensor": [[0.15, 0, 0], [0, 0.55, 0.14], [0, -0.13, 0.38]]}, {"site": "O", "mean": -1.48, "tensor": [[-0.78, 0, 0], [0, -2.22, -0.44], [0, -0.27, -1.44]]}, {"site": "N", "mean": -0.7, "tensor": [[-0.37, 0, 0], [0, -0.77, -0.04], [0, 0.12, -0.95]]}, {"site": "H1", "mean": 0.07, "tensor": [[0.18, 0, 0], [0, 0.13, 0], [0, 0, -0.08]]}, {"site": "H2", "mean": 0.18, "tensor": [[0.11, 0, 0], [0, 0.18, -0.11], [0, -0.05, 0.23]]}], "infrared_active_frequencies_cm-1": [44, 89, 130, 195, 210, 266, 312, 407, 425, 537, 648, 705, 727, 824, 860, 874, 1012, 1026, 1108, 1112, 1255, 1264, 1307, 1398, 1458, 1465, 1595, 1605, 1644, 3176, 3182, 3193], "permittivity_that_each_adds": [0.51, 0.16, 0.34, 0.01, 0.11, 0.19, 0.26, 0.01, 0.01, 0.0, 0.02, 0.02, 0.03, 0.0, 0.0, 0.01, 0.0, 0.0, 0.0, 0.0, 0.0, 0.0, 0.0, 0.04, 0.0, 0.0, 0.02, 0.0, 0.04, 0.0, 0.0, 0.0], "other_optical_frequencies_cm-1": [52, 59, 63, 69, 72, 82, 90, 92, 115, 120, 120, 146, 150, 154, 168, 200, 226, 267, 312, 403, 404, 408, 409, 418, 421, 423, 433, 537, 649, 711, 726, 738, 748, 820, 862, 863, 866, 877, 988, 988, 988, 988, 1011, 1026, 1027, 1027, 1107, 1113, 1116, 1116, 1242, 1245, 1250, 1262, 1313, 1399, 1424, 1431, 1452, 1452, 1458, 1466, 1595, 1605, 1606, 1607, 1647, 3176, 3176, 3177, 3180, 3193, 3193, 3194], "highest_polar_longitudinal_frequency_cm-1": 3193}, "ground_state": {"method": "r²SCAN+rVV10", "program": "dft", "energy_above_hull_meV_per_atom": 218, "magnetic_order": "none"}, "notes_on_the_results": {"notes": ["Of the 1.79 that the ions add to the mean permittivity, 0.51 comes from the vibration at 44 cm⁻¹ (kinetic energy 70% C and 11% N), 0.34 from that at 130 cm⁻¹ (57% O, 22% C and 16% Ca) and 0.26 from that at 312 cm⁻¹ (67% O and 25% Ca). The polar vibrations' mean frequency, weighted by what each adds and taken over inverse squares, is 77 cm⁻¹.", "The lowest optical vibration's kinetic energy is 70% C and 11% N, and the highest one's 91% H.", "The lowest vibration at Γ, at 44 cm⁻¹, is too near zero to tell whether the crystal would distort.", "The structure's symmetry forbids piezoelectricity."], "on_the_method": {"known_error": "In our tests against measurements, in r²SCAN, electronic permittivities of main-group and closed-shell compounds were typically 4% too high (65 crystals), and static ones under 20 were 4% off (85, mostly measured at room temperature), but no tested crystal was molecular or hydrogen-bonded."}}, "run_times": {"this_property": ["r²SCAN+rVV10 finite-difference Γ-point phonons with their ground state (50 atoms, 25 k-points): 3.3 min on 16 vCPUs (AMD EPYC).", "r²SCAN DFPT permittivity and Born charges with their ground state (50 atoms, 25 k-points, further k-points of its own for the field's response): 19 s on 16 vCPUs (AMD EPYC).", "Together these used 58 vCPU-minutes."]}}